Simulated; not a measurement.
{"guest": "Ga", "face": "W(100)", "about": "Ga in place of W, from the face inwards. That bears on whether it gathers at the face of a growing film of W, or is buried in it.", "method": "Plane-wave PAW DFT in VASP 6.6.1, with its usual datasets at 450 eV. rev-vdW-DF2 made the structures, from the proposals of the learned potential PET-MAD. RPBE, BEEF-vdW and r²SCAN+rVV10 are single points on those, with all lengths scaled to each one's own lattice. The face is an ideal one, in a small cell with no other defect, and energies are electronic unless they say otherwise. The slab is W56, 9.4 Å thick with its lowest 16 atoms held, in a cell of 0.81 nm² by 23 Å. Its k-mesh is 3×3 for structures and 4×4 shifted for energies, which are extrapolated from a Gaussian smearing of 0.2 eV, and have a dipole correction. The slab's runs have no spin, and each state was tested for a magnet from one start in rev-vdW-DF2. Against rev-vdW-DF2's, lengths are +0.8% in RPBE, +0.5% in BEEF-vdW, -0.1% in r²SCAN+rVV10. The guest is counted from GaH3 less 3/2 H2, in the gas, and the atom that it replaces from solid W.", "search": "One W atom was replaced in each of 4 of its planes. At each site, PET-MAD relaxed 32 starts up to 1.5 Å off the site, and DFT the lowest one or two that stayed within 2.4 Å of it and left the other atoms on theirs. Any structure in which whole planes of the film had slid was set aside, even if lower, since these values are for the unfaulted film. The guest may be lower between the atoms, on top of the face, or where a neighbour has filled the site, none of which is sought here, and nor is any barrier.", "known_errors": ["Our check against measurements, mostly quoted ones, had only lone atoms in pure metals, with no halogen and only two on a lattice site. It added the interstitials' zero-point energies. For the deepest H's energy against the enthalpy of solution in the bulk, in 14 cases (H), rev-vdW-DF2 was off by a mean 0.11 eV (24% of their mean size), and by 21% in the changes between them, which met our mark. The first figure is 42% in RPBE, 52% in BEEF-vdW and 23% in r²SCAN+rVV10. For the face's state against the deepest, beside the enthalpy of segregation, in 15 cases (C, S, Si and H), rev-vdW-DF2 was off by a mean 0.29 eV (23% of their mean size), and by 56% in the changes between them, which missed our mark. The first figure is 25% in RPBE, 25% in BEEF-vdW and 30% in r²SCAN+rVV10. Those on a lattice site were off by 0.70 eV (50%) and 0.75 eV (79%), against measurements that we had marked beforehand as weak.", "In random samples, the differences between a case's states and tops moved by a mean 0.01 eV (1% of their mean size) and at most 0.10 eV, in 174 cases, with two more k-points each way in rev-vdW-DF2. Lone atoms' formation energies then moved by a mean 0.01 eV (1% of their mean size) and at most 0.14 eV, in 171 cases. The Bader charges' grid wasn't tested.", "Our DFT code, a second code with its own datasets, differed on the energies between states and tops by a mean 0.02 eV (1% of their mean size) and at most 0.14 eV, in 122 cases, and in r²SCAN+rVV10 by a mean 0.02 eV (1% of their mean size) and at most 0.15 eV, in 122 cases. It didn't repeat the formation energies.", "On lattice sites, a larger slab moved those differences in rev-vdW-DF2 by a mean 0.11 eV (13% of their mean size) and at most 0.53 eV, in 18 cases, and the formation energies by a mean 0.09 eV (5% of their mean size) and at most 0.59 eV, in 20 cases.", "Between the atoms, a larger slab moved those differences in rev-vdW-DF2 by a mean 0.08 eV (4% of their mean size) and at most 0.37 eV, in 9 cases, and the formation energies by a mean 0.05 eV (4% of their mean size) and at most 0.20 eV, in 9 cases.", "With three times the starts, on the same potential, 1 of 119 states and 1 of 15 tops were new or over 0.05 eV lower."], "sites": [{"site_under_the_outermost_atoms_Å": 0.0, "the_guest_lies": "in the site", "formation_energy_eV": {"rev-vdW-DF2": -2.99, "RPBE": -2.52, "BEEF-vdW": -2.78, "r²SCAN+rVV10": -2.92, "range": "0.47 eV, 17% of their mean size", "signs": "agree"}, "energy_over_that_at_4.6_Å_eV": {"rev-vdW-DF2": -2.59, "RPBE": -2.48, "BEEF-vdW": -2.58, "r²SCAN+rVV10": -2.43, "range": "0.16 eV, 6% of their mean size", "signs": "agree"}, "in_rev-vdW-DF2": {"move_off_the_site_Å": 0.29, "height_over_the_clean_face's_outermost_atoms_Å": 0.14, "nearest_neighbours_Å": {"W": [2.77, 2.77, 2.77, 2.77, 3.18, 3.18, 3.18, 3.18, 3.19]}, "bader_charge_e": -0.12, "largest_move_of_a_film_atom_Å": 0.26, "it_and_its_neighbours_Å": "Ga 0.00 0.00 0.14; W -2.26 0.00 -1.46; W 0.00 -2.26 -1.46; W 0.00 2.26 -1.46; W 2.26 0.00 -1.46; W -2.24 -2.24 -0.06; W 2.24 -2.24 -0.06; W 2.25 2.25 -0.06; W -2.25 2.25 -0.06; W 0.00 0.00 -3.04"}}, {"site_under_the_outermost_atoms_Å": 1.5, "the_guest_lies": "in the site", "formation_energy_eV": {"rev-vdW-DF2": -0.58, "RPBE": -0.2, "BEEF-vdW": -0.4, "r²SCAN+rVV10": -0.65, "range": "0.45 eV, 98% of their mean size", "signs": "agree"}, "energy_over_that_at_4.6_Å_eV": {"rev-vdW-DF2": -0.19, "RPBE": -0.16, "BEEF-vdW": -0.19, "r²SCAN+rVV10": -0.16, "range": "0.03 eV, 17% of their mean size", "signs": "agree"}, "in_rev-vdW-DF2": {"move_off_the_site_Å": 0.15, "height_over_the_clean_face's_outermost_atoms_Å": -1.48, "nearest_neighbours_Å": {"W": [2.58, 2.64, 2.74, 2.74, 2.79, 2.79, 2.82, 2.93, 2.97, 2.97, 3.14]}, "bader_charge_e": -0.05, "largest_move_of_a_film_atom_Å": 0.09, "it_and_its_neighbours_Å": "Ga 0.00 0.00 -1.48; W 2.15 0.00 -0.06; W -2.10 0.00 -3.08; W 0.46 2.27 -0.02; W 0.46 -2.27 -0.02; W 0.22 -2.27 -3.09; W 0.22 2.27 -3.09; W -2.38 0.00 0.04; W 2.43 0.00 -3.10; W -1.98 -2.22 -1.45; W -1.98 2.22 -1.45; W 0.19 0.00 -4.61"}}, {"site_under_the_outermost_atoms_Å": 3.1, "the_guest_lies": "in the site", "formation_energy_eV": {"rev-vdW-DF2": -0.8, "RPBE": -0.45, "BEEF-vdW": -0.62, "r²SCAN+rVV10": -0.9, "range": "0.45 eV, 65% of their mean size", "signs": "agree"}, "energy_over_that_at_4.6_Å_eV": {"rev-vdW-DF2": -0.41, "RPBE": -0.41, "BEEF-vdW": -0.41, "r²SCAN+rVV10": -0.41, "range": "0.00 eV, 0% of their mean size", "signs": "agree"}, "in_rev-vdW-DF2": {"move_off_the_site_Å": 0.04, "height_over_the_clean_face's_outermost_atoms_Å": -3.11, "nearest_neighbours_Å": {"W": [2.72, 2.74, 2.74, 2.77, 2.78, 2.79, 2.79, 2.81, 3.05, 3.09, 3.12, 3.12, 3.2, 3.2]}, "bader_charge_e": 0.01, "largest_move_of_a_film_atom_Å": 0.08, "it_and_its_neighbours_Å": "Ga 0.00 0.00 -3.11; W 2.23 0.00 -4.66; W -0.04 -2.26 -4.66; W -0.04 2.26 -4.66; W -2.30 0.00 -4.66; W -2.24 0.00 -1.47; W -0.07 2.26 -1.47; W -0.07 -2.26 -1.47; W 2.28 0.00 -1.46; W 0.18 0.00 -0.07; W -0.04 0.00 -6.20; W 2.18 -2.23 -3.08; W 2.18 2.23 -3.08; W -2.29 2.24 -3.08; W -2.29 -2.24 -3.08"}}, {"site_under_the_outermost_atoms_Å": 4.6, "the_guest_lies": "in the site", "formation_energy_eV": {"rev-vdW-DF2": -0.39, "RPBE": -0.04, "BEEF-vdW": -0.21, "r²SCAN+rVV10": -0.49, "range": "0.45 eV, 159% of their mean size", "signs": "agree"}, "in_rev-vdW-DF2": {"move_off_the_site_Å": 0.01, "height_over_the_clean_face's_outermost_atoms_Å": -4.65, "nearest_neighbours_Å": {"W": [2.75, 2.76, 2.77, 2.77, 2.77, 2.77, 2.77, 2.78, 3.12, 3.14, 3.14, 3.16, 3.16, 3.16]}, "bader_charge_e": -0.04, "largest_move_of_a_film_atom_Å": 0.05, "it_and_its_neighbours_Å": "Ga 0.00 0.00 -4.65; W 2.25 0.00 -3.06; W -2.25 0.00 -6.25; W 0.03 2.27 -3.06; W 0.03 -2.27 -3.06; W 0.01 2.26 -6.25; W 0.01 -2.26 -6.25; W -2.27 0.00 -3.06; W 2.27 0.00 -6.25; W -0.02 0.00 -1.53; W -2.21 2.23 -4.65; W -2.21 -2.23 -4.65; W 0.01 0.00 -7.81; W 2.24 -2.23 -4.65; W 2.24 2.23 -4.65"}}], "run_times": ["rev-vdW-DF2 single points on a crystal at several volumes in VASP (1 atoms): 403 s on 16 vCPUs (AMD EPYC).", "RPBE single points on a crystal at several volumes in VASP (1 atoms): 21 s on 16 vCPUs (AMD EPYC).", "BEEF-vdW single points on a crystal at several volumes in VASP (1 atoms): 228 s on 16 vCPUs (Intel Xeon).", "r²SCAN+rVV10 single points on a crystal at several volumes in VASP (1 atoms): 94 s on 16 vCPUs (AMD EPYC).", "a search with the learned potential PET-MAD, 5 runs (56 atoms): 35 to 100 s each on 16 vCPUs (AMD EPYC, Intel Xeon).", "rev-vdW-DF2 relaxation of a slab in VASP, with the learned potential PET-MAD choosing the steps, 7 runs (56 atoms): 1,034 to 3,265 s each on 16 vCPUs (AMD EPYC, Intel Xeon).", "rev-vdW-DF2 single point on a slab in VASP, with Bader's charges by critic2, 5 runs (56 atoms): 566 to 1,214 s each on 16 vCPUs (AMD EPYC, Intel Xeon).", "RPBE, BEEF-vdW and r²SCAN+rVV10 single points on a slab in VASP, 5 runs (56 atoms): 3,278 to 5,991 s each on 16 vCPUs (AMD EPYC, Intel Xeon).", "rev-vdW-DF2 test for spin in VASP, 5 runs (56 atoms): 2,090 to 17,744 s each on 16 vCPUs (AMD EPYC).", "rev-vdW-DF2 relaxation of a molecule, and its single points in four functionals, in VASP, 2 runs (2 to 4 atoms): 132 to 321 s each on 16 vCPUs (AMD EPYC)."]}